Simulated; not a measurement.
{"formula": "Ta4AuC2P", "space_group": "P-6m2", "property": "orbital make-up of the electronic states", "method": {"name": "r²SCAN, with Löwdin's projections of the states", "program": "our DFT code", "known_error": "In our tests on 61 crystals, our DFT code and VASP agreed within 0.05 eV on a centre and 1 point on a share nine times in ten, but another choice of orbitals often changes a share by 10 to 60% of itself, and typically moves a centre by 0.1 eV, or by 0.3 for an early metal's d and 0.7 for a metal's p."}, "notes": ["Our DFT code projects the states on free atoms' orbitals, made orthogonal by Löwdin's method, and our own script averages over energy, so counts and shares are approximate.", "A shell's centre is the mean energy of the middle 80% of its filled states, over all its element's atoms, and its marks are the means around their 10% and 90% points. Its count includes its share of the bonds, so a formally empty shell has one too.", "Energies are from the Fermi level, and states are counted down to −12 eV, or −17 for Ta 5d, C 2p and P 3p. A shell may have gaps between its marks, so its centre is a mean and needn't be a level. Weight in a distant band can pull a mark far out, and the centre too.", "Densities of states are of both spins, and are converged to about 5%, except beside narrow peaks and in dips. Those at the Fermi level are averaged over about 0.1 eV, so beside a steep edge they take in its tail.", "The rest of the states lies in shells that aren't named, such as most elements' outer s, or in no orbital, as between the atoms. Most metals' empty p shells aren't projected on, so their neighbours' counts and shares take in part of that weight.", "These states are calculated without spin–orbit coupling, which would split Au 5d and Ta 5d."], "values": {"filled_shells": {"Ta 5d": {"electrons_per_atom": 3.9, "centre_eV": -3.86, "lower_mark_eV": null, "upper_mark_eV": -0.7}, "Au 5d": {"electrons_per_atom": 9.5, "centre_eV": -4.82, "lower_mark_eV": -6.0, "upper_mark_eV": -3.1}, "C 2p": {"electrons_per_atom": 3.3, "centre_eV": -5.18, "lower_mark_eV": -7.2, "upper_mark_eV": -3.4}, "P 3p": {"electrons_per_atom": 3.7, "centre_eV": -4.61, "lower_mark_eV": -7.3, "upper_mark_eV": -2.0}}, "states_at_the_fermi_level_per_eV_per_atom": 0.36, "mean_states_per_eV_per_atom_in_ranges_from_the_fermi_level": {"−1.5 to 0 eV": 0.37, "−0.3 to 0 eV": 0.44, "0 to 0.3 eV": 0.29, "0 to 1.5 eV": 0.38}, "shares_at_the_fermi_level_percent": {"Ta 5d": 73, "C 2p": 7, "Au 5d": 6, "P 3p": 4, "the rest": 10}, "states_at_the_fermi_level_per_eV_per_atom_of_its_element": {"Ta 5d": 0.52, "Au 5d": 0.17, "C 2p": 0.093, "P 3p": 0.12}}, "structure": {"cell": {"a": 3.235, "c": 12.474}, "sites": [["Ta", "2g", 0, 0, 0.362], ["Ta", "2h", "1/3", "2/3", 0.1757], ["Au", "1a", 0, 0, 0], ["C", "2i", "2/3", "1/3", 0.2641], ["P", "1d", "1/3", "2/3", 0.5]], "relaxed_in": "r²SCAN", "starting_structure": "a calculated one from the Open Quantum Materials Database"}, "ground_state": {"method": "r²SCAN", "program": "our DFT code", "energy_above_hull_meV_per_atom": 36, "magnetic_order": "none"}, "notes_on_the_results": {"notes": ["Part of Ta 5d lies far down, among the s bands, which pull its lower mark down to −9.2 eV, so that isn't given as a value.", "Within 1.5 eV of the Fermi level the density of states, per eV and atom and averaged over about 0.1 eV, is highest (0.58) at +1.15 eV. Within 1.5 eV of the Fermi level it is lowest (0.22) at −0.70 eV."]}, "run_times": {"this_property": ["Our DFT code, r²SCAN single point with density of states (8 atoms, 507 k-points, 3,174-point k-mesh for the density of states): 58 s on 4 vCPUs (AMD EPYC)."]}}